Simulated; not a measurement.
{"step": "WO2Cl2* + BH2* → WO2Cl* + BH2Cl*", "face": "W(110)", "about": "Part of a network of reactions for the thermal atomic layer deposition of W on itself. The slab was cut from the crystal at rev-vdW-DF2's lattice (a = 3.172 Å), and is 6.7 Å thick, with its lowest 50% of atoms held. In rev-vdW-DF2's tests of this slab with Cl, CO and an adatom, a finer k-mesh than the energies' moved an energy of adsorption by up to 0.04 eV (2.1%), a wider cell (where the site was the same) by 0.010 eV (0.5%), and more held layers by 0.02 eV (0.8%), where the percentages are of those energies' mean size.", "method": "Plane-wave PAW DFT in our DFT code. rev-vdW-DF2 made the structures and vibrations, from starts that learned potentials proposed, and r²SCAN+rVV10, optB88-vdW and RPBE are single points on those structures. optB88-vdW is close kin to rev-vdW-DF2, so their agreement shows little, and RPBE has no dispersion, so it binds large fragments too weakly. A star marks what is adsorbed. Each fragment is alone in its cell on a clean face, where a film that grows is crowded and rough. Energies are electronic, with no zero-point energy unless they say so. The slab is W64, with its lowest 32 atoms held, in a cell of 1.14 nm² by 25 Å, with a dipole correction. Its k-mesh is 3×3 for structures and 3×3 for energies, which are extrapolated from a Gaussian smearing of 0.2 eV. Each energy had a search for lower electronic states. rev-vdW-DF2's also tested for a magnet, and the other methods have spin only where it found one. Wavenumbers are with the slab held still, so by the reduced mass the stretch of a bond to one of its atoms is too low, by up to about half where that atom is much the lighter. Reactants and products are each at their lowest found, and apart, from runs that aren't among those timed here. For a metal complex that any cycle doses, a whole silane, H2, O2, O3 and N2O, that is only among the forms in which it lands from the gas. Atoms count as bonded within 1.22 times the sum of their covalent radii plus 0.1 Å, and hollows of different stacking aren't told apart.", "search": "The learned potential PET-MAD began 18 scans and 40 guesses with the bonds half made, and refined the lowest, which it also tried at 24 other places. Another learned potential climbed from 32 copies of the lowest tops. DFT tried 4 of the lowest paths, and a lower one may exist. Moves between sites and conformers are taken to be faster than the step. One calculator jumped between all these structures, which is the likely cause of any warning on its trajectory's energy.", "known_errors": ["Against 15 barriers of small molecules on Ru, Rh, Ir and NiAl, derived from measurements (three are those of functionals that match molecular beams, one of them RPBE), the mean absolute error was 0.41 eV (46% of the mean size) in rev-vdW-DF2, 0.50 (55%) in r²SCAN+rVV10, 0.35 (39%) in optB88-vdW and 0.16 (18%) in RPBE. On average rev-vdW-DF2 put the 7 from the gas 0.56 eV (77%) too low, the 5 splittings on the surface 0.29 eV (31%) too low and the 3 recombinations 0.28 eV (22%) too high. In rev-vdW-DF2, 29 differences between them of over 0.2 eV (0.87 on average) were 58% off, and 86% had the right sign. So rev-vdW-DF2 missed our pass mark (0.2 eV and 25%, with differences under 50% off and 85% right in sign). RPBE met it. Trends between faces are barely tested. No measured case had a halogen, a precursor or a large ligand, or was on Mo or a silicide.", "In all 26 whole reactions that were checked against tabulated enthalpies (of metal halides, carbonyls and RuO₄), all four methods put the way from the gaseous precursor to the film too far uphill, by a mean 1.6 to 1.9 eV a molecule (47% to 57% of the mean size). Their spread doesn't show this error, and how it's shared among the steps is unknown.", "A random 162 steps were searched again on PET-MAD alone, about three times as hard and from another seed. In rev-vdW-DF2 its top was over 0.1 eV lower (about 14% of a typical barrier) in 24, and that much higher in 11. Only 10 of the lower ones were converged saddles that lead to the products, and those were at most 0.5 eV lower.", "As a test of the program alone, VASP made r²SCAN+rVV10 single points on the same structures for 1099 steps of smaller fragments without spin. Its barriers differed from our DFT code's by a mean 0.004 eV (0.6% of their mean size), and by at most 0.03."], "outcome": "The top is a saddle that was converged on DFT's forces, with a negative curvature along its mode. DFT relaxations from its two sides gave the structures before and after it. Those could stop at 0.05 eV/Å, so either may be a shelf and no true minimum. The W–Cl distance is already 3.25 Å in the minimum before this saddle, which is past what counts as a bond. ", "top_above_the_reactants_eV": {"rev-vdW-DF2": 0.55, "r²SCAN+rVV10": 0.73, "optB88-vdW": 0.58, "RPBE": 0.51, "range": "0.22 eV, 37% of their mean size (0.18 eV without RPBE)"}, "reaction_energy_eV": {"rev-vdW-DF2": 0.14, "r²SCAN+rVV10": 0.21, "optB88-vdW": 0.18, "RPBE": -0.05, "range": "0.26 eV, 179% of their mean size (0.07 eV without RPBE)", "signs": "differ, but only by RPBE's"}, "rates": {"about": "By transition-state theory, at kT/h over the highest in free energy of the top and the two sides, with no tunnelling, diffusion or count of equivalent paths. Where two fragments meet, a constant is per site, and is to be multiplied by both coverages. The adsorbate's atoms vibrate harmonically on a rigid slab, with imaginary modes and those under 50 cm⁻¹ raised to that, which understates the entropy of what is loosely bound.", "°C": [200, 300, 400], "forward": {"rev-vdW-DF2_zero_point_change_to_the_top_eV": 0.02, "rev-vdW-DF2_prefactor_over_the_top_at_300_°C_per_s": "1.8e+12", "log10_rate_constant_per_s": {"rev-vdW-DF2": [6.1, 7.2, 7.9], "r²SCAN+rVV10": [4.2, 5.6, 6.6], "optB88-vdW": [5.9, 7.0, 7.7], "RPBE": [6.6, 7.5, 8.2], "range": [2.4, 1.9, 1.6], "range_without_RPBE": [1.9, 1.6, 1.3]}}, "backward": {"rev-vdW-DF2_zero_point_change_to_the_top_eV": -0.03, "rev-vdW-DF2_prefactor_over_the_top_at_300_°C_per_s": "3.5e+12", "log10_rate_constant_per_s": {"rev-vdW-DF2": [8.4, 9.2, 9.7], "r²SCAN+rVV10": [7.2, 8.2, 8.9], "optB88-vdW": [8.6, 9.3, 9.8], "RPBE": [6.8, 7.9, 8.6], "range": [1.8, 1.4, 1.2], "range_without_RPBE": [1.4, 1.1, 0.9]}}}, "in_rev-vdW-DF2": {"apart": {"WO2Cl2*": "W to 3 W; Cl to 1 W; Cl to 2 W; O to 1 W (×2)", "BH2*": "B to 4 W; H to 1 W (×2)", "WO2Cl*": "W to 4 W; O to 1 W; O to 3 W", "BH2Cl*": "B to 3 W; H to 1 W (×2); Cl to 1 W"}, "along_the_path": {"before": {"eV_against_the_top_on_the_structures_mesh": -0.96, "parting_W1–Cl3_Å": 3.25, "forming_Cl3–B6_Å": 3.79, "bonded": "W to 4 W; Cl to 1 W; Cl to 3 W; O to 1 W (×2); B to 4 W; H to 1 W (×2)"}, "top": {"eV_against_the_top_on_the_structures_mesh": 0.0, "parting_W1–Cl3_Å": 3.71, "forming_Cl3–B6_Å": 2.23, "bonded": "W to 4 W; Cl to 1 W (×2); O to 1 W (×2); B to 3 W; H to 1 W (×2)"}, "after": {"eV_against_the_top_on_the_structures_mesh": -0.07, "parting_W1–Cl3_Å": 3.88, "forming_Cl3–B6_Å": 1.93, "bonded": "W to 4 W; Cl to 1 W (×2); O to 1 W (×2); B to 3 W; H to 1 W (×2)"}}, "at_the_top": {"bonds_to_the_slab_Å": {"W1–W(s)": [2.67, 2.68, 2.84, 3.16], "Cl2–W(s)": [2.68], "Cl3–W(s)": [2.5], "O4–W(s)": [1.98], "O5–W(s)": [2.02], "B6–W(s)": [2.26, 2.27, 2.38], "H7–W(s)": [2.07], "H8–W(s)": [2.04]}, "own_bonds_Å": {"W1–Cl2": 2.41, "W1–O4": 1.85, "W1–O5": 1.85, "Cl3–B6": 2.23, "B6–H7": 1.26, "B6–H8": 1.27}, "bader_charge_e": -2.16, "bader_charges_e": {"W1": 1.36, "Cl2": -0.59, "Cl3": -0.53, "O4": -0.97, "O5": -1.01, "B6": 0.61, "H7": -0.52, "H8": -0.52}, "work_function_eV": {"clean": 5.02, "with_it": 4.94}, "d_band_centre_of_the_bonded_atoms_when_clean_eV": 0.0, "largest_move_of_a_slab_atom_Å": 0.19, "wavenumbers_cm-1": "227i 69 80 88 112 125 167 176 204 231 277 296 398 415 466 477 613 672 695 719 846 1088 2044 2141", "structure_Å": "W1 0.00 0.00 2.12; Cl2 -2.09 1.03 2.76; Cl3 -0.37 -3.67 2.53; O4 0.89 1.63 2.08; O5 1.47 -1.12 2.19; B6 1.32 -4.76 1.59; H7 2.30 -4.11 2.05; H8 1.06 -5.92 2.03; W(s) -1.06 -1.14 -0.05; W(s) -1.98 1.42 0.11; W(s) 1.73 -1.16 0.19; W(s) 0.84 1.55 0.10; W(s) -0.16 -3.72 0.04; W(s) 0.82 -6.33 0.05; W(s) 2.63 -3.73 0.05"}}, "doubts": ["Some of these results are doubtful; see the notes after them."], "notes_on_the_results": {"doubts": ["WO2Cl2* has a pose 0.30 eV lower in rev-vdW-DF2 that counts as broken, though its W–Cl distance is only 3.27 Å, so its energy depends on where a bond is taken to end."]}, "run_times": ["a search for a fragment's poses with the learned potential PET-MAD (69 atoms): 701 s on 16 vCPUs (Intel Xeon).", "a search for a step's saddles with the learned potential PET-MAD (72 atoms): 1,472 s on 16 vCPUs (AMD EPYC).", "rev-vdW-DF2 search for a saddle and its ends in our DFT code, with the learned potential PET-MAD choosing the steps, 6 runs (72 atoms): 601 to 3,698 s each on 16 vCPUs (AMD EPYC, Intel Xeon).", "rev-vdW-DF2 relaxation of a slab in our DFT code (64 atoms): 78 s on 16 vCPUs (Intel Xeon).", "rev-vdW-DF2 single point on a slab in our DFT code, with a search for lower electronic states, 3 runs (64 to 72 atoms): 122 to 757 s each on 16 vCPUs (AMD EPYC, Intel Xeon).", "r²SCAN+rVV10 single point on a slab in our DFT code, with a search for lower electronic states, 2 runs (64 to 72 atoms): 151 to 403 s each on 16 vCPUs (AMD EPYC).", "optB88-vdW single point on a slab in our DFT code, with a search for lower electronic states, 2 runs (64 to 72 atoms): 45 to 164 s each on 16 vCPUs (AMD EPYC).", "RPBE single point on a slab in our DFT code, with a search for lower electronic states, 2 runs (64 to 72 atoms): 29 to 113 s each on 16 vCPUs (AMD EPYC, Intel Xeon).", "searches for saddles and their ends with a learned potential, and not DFT (72 atoms): 23 s on one shared H100.", "rev-vdW-DF2 force constants of an adsorbate by finite differences in our DFT code, 2 runs (72 atoms): 1,073 to 1,102 s each on 16 vCPUs (Intel Xeon)."]}